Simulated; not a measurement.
{"subject": "Diffusion of one Mn adatom on Mo(110) under 3% of biaxial tension", "series": ["Adatoms on Mo(110) under 3% of biaxial tension, in which the adatom changes", "Mn adatoms on Mo(110), under strain, in which the biaxial strain changes"], "substrate": "The cell has Mo₆₄ and one adatom, in 11.22 × 11.22 Å at 109°, and is 22.2 Å high. It was cut from the bcc crystal (a = 3.143 Å in r²SCAN+rVV10), with close-packed rows along x, and its lowest 32 atoms are held. The clean slab was relaxed in each semilocal method, also from one random shake, which found nothing lower by over 0.02 eV. No other reconstruction was tried, whatever the real face does.", "method": {"r²SCAN+rVV10": "Plane-wave PAW in the DFT code, with a cutoff of 510 eV (the middle of a smooth one), 3 × 3 k-points centred on Γ, Gaussian smearing of 0.15 eV extrapolated to zero, and a dipole correction. Spin is collinear, with a free moment. Each site and saddle is converged to 0.03 eV/Å on DFT's own forces, and each saddle's DFT curvature along its path is negative or nearly zero, unless a doubt says otherwise. Forces had an SCF tolerance of 1e-6 eV an atom, which is looser than the default. Each energy had the default, and the program's search for lower electronic states.", "PBEsol": "Converged in the same way at its own lattice constant (-0.4%), with a cutoff of 420 eV. Its points began at r²SCAN+rVV10's, and it had no search of its own for other sites or paths.", "RPBE": "Converged in the same way at its own lattice constant (+1.0%), with a cutoff of 420 eV. Its points began at r²SCAN+rVV10's, and it had no search of its own for other sites or paths.", "search": "The learned potential PET-OMat-S v1.0.0, corrected to this case's 24 r²SCAN+rVV10 points, proposed the structures. From 6 unlike places it found 1 site and traced 2 paths between sites, and 2 exchanges with one surface atom, of which DFT followed the lowest if it came within about 0.6 eV of the hops. Every energy here is DFT's, but which sites a saddle joins, and the stability of each point in other directions, rest on that corrected potential. An exchange that DFT didn't follow can still end far below the adatom's lowest site.", "left_out": "The energies have no zero-point or thermal part, and no spin–orbit coupling. The cell is neutral, and the surface has no defects but those named."}, "known_errors": ["No measurement on a strained, capped, alloyed or partly covered metal was compared. Against 87 measured barriers on flat faces, mostly of metals, r²SCAN+rVV10's median error is 26% (0.08 eV), more often too high than too low, which misses our mark of 20%. Between cases that share an adatom or a substrate and differ by over 0.1 eV, it has the right order in 169 of 186 pairs, with a mean error of 47% of the mean difference. The measurements have errors too, and those of different laboratories sometimes differ severalfold. On the 67 that all three have, the median errors are 25% in r²SCAN+rVV10, 26% in PBEsol and 19% in RPBE.", "Against 26 measured adsorption energies of metal atoms, nearly all on metals, r²SCAN+rVV10's median error is 26% (0.53 eV; always guessing the measured median gives 15%), and it binds too strongly in 21. That misses our mark of 10%.", "A harder search from other starts, begun on another potential, was made for 24 random cases of this sort. It changed none of 31 barriers by over 0.03 eV, and 2 more had a value in only one of the searches. Rearranged structures are only met by chance, and it met one over 0.1 eV below the usual search's lowest in 1 of those cases. In one its lowest site was 1.6 eV (20%) higher.", "In 15 random cases on flat metals, two more layers with a finer k-mesh and more vacuum changed barriers by a mean of 0.01 eV (2% of their mean size) and at most 0.03 eV, and adsorption energies by a mean of 0.04 eV (1% or less of their mean size) and at most 0.14 eV. In 1 case the larger cell gave no barrier. In one more the two cells' lowest sites were unlike structures, 2.8 eV apart.", "In 11 random cases on flat metals, a wider cell changed barriers by a mean of 0.01 eV (3% of their mean size) and at most 0.07 eV, and adsorption energies by a mean of 0.04 eV (1% of their mean size) and at most 0.11 eV. In one more the two cells' lowest sites were unlike structures, 1.1 eV apart."], "meanings": "An adsorption energy is from the clean slab and the free atom, and is negative where the atom binds. A barrier for hopping is the highest saddle on the lowest route that was found from the adatom's lowest site to a copy of it, less that site's energy. A structure counts as rearranged, and not as a site, if an atom of the slab has left its place, or if the adatom lies over 2 Å below where it would touch the slab from above (by covalent radii).", "energies_eV": {"barrier for hopping, in the easiest direction": {"r²SCAN+rVV10": 0.27, "PBEsol": 0.307, "RPBE": 0.25}, "adsorption energy": {"r²SCAN+rVV10": -3.321, "PBEsol": -3.714, "RPBE": -2.843}}, "agreement_between_methods": ["The barrier for hopping spans 0.057 eV among these 3 methods, or 21% of their mean size.", "The adsorption energy spans 0.871 eV among these 3 methods, or 26% of their mean size.", "They agree on the sign of each energy that more than one of them gives."], "rates_per_second": {"about": "At 25, 100, 250 and 400 °C, for crossing one copy of that saddle from the site that its barrier counts from, by transition-state theory with no tunnelling or recrossing. Every method takes r²SCAN+rVV10's prefactors, which treat the adatom alone, on a held slab, as a quantum harmonic oscillator. The prefactors haven't been checked against measurements, and an error of 0.1 eV in a barrier changes a rate 49-fold at 25 °C and 5.6-fold at 400 °C.", "hopping, in the easiest direction": {"prefactor": "2.2e12, 2.2e12, 2.2e12, 2.2e12 (from vibrations of 2.0, 3.1 and 5.2 THz at the site, and 2.9 and 5.1 THz across the saddle)", "r²SCAN+rVV10": "5.9e7, 4.9e8, 5.4e9, 2.1e10", "PBEsol": "1.4e7, 1.5e8, 2.4e9, 1.1e10", "RPBE": "1.3e8, 9.1e8, 8.5e9, 2.9e10", "fastest_over_slowest": "9.2, 5.9, 3.5, 2.7"}}, "routes_in_r²SCAN+rVV10": {"barrier for hopping, in the easiest direction": "Routes of this height span the whole plane. On the corrected potential one of them has 1 move, of 2.8 Å, and advances by (0.9, -2.6) Å."}, "sites_and_saddles_in_r²SCAN+rVV10": {"lowest site": {"place": "a long bridge (the lattice's own site)", "nearest_neighbours_A": "2 Mo at 2.60, 1 Mo at 3.00, 1 Mo at 3.01", "height_over_the_clean_slab's_outermost_atom_A": 2.01, "most_displaced_atom_of_the_slab": "Mo, by 0.05 Å", "adatom's_Bader_charge_e": 0.2, "adatom's_Hirshfeld_moment_muB": 4.4, "cell's_moment_muB": 3.57, "change_in_the_work_function_eV": -0.32, "atoms_around_the_adatom_A": "Mn 0.00 0.00 0.00; Mo -0.95 -1.35 -2.01; Mo 0.96 1.35 -2.01; Mo -1.85 1.31 -1.96; Mo 1.86 -1.32 -1.96; Mo 0.00 0.00 -4.08"}, "saddle of the hop": {"energy_over_the_lowest_site_eV": 0.27, "place": "a short bridge", "nearest_neighbours_A": "1 Mo at 2.57, 1 Mo at 2.58", "height_over_the_clean_slab's_outermost_atom_A": 2.07, "most_displaced_atom_of_the_slab": "Mo, by 0.10 Å", "adatom's_Bader_charge_e": 0.23, "adatom's_Hirshfeld_moment_muB": 4.43, "cell's_moment_muB": 3.66, "change_in_the_work_function_eV": -0.36, "adatom's_rough_share_of_the_motion_along_the_path": 0.98, "atoms_around_the_adatom_A": "Mn 0.00 0.00 0.00; Mo 0.47 -1.41 -2.10; Mo -0.47 1.42 -2.09; Mo -2.30 -1.27 -2.03; Mo 2.30 1.29 -2.03; Mo 3.25 -1.31 -2.04; Mo -3.26 1.32 -2.04"}}, "clean_surface": {"work_function_eV": {"r²SCAN+rVV10": 4.62, "PBEsol": 4.6, "RPBE": 4.31}, "top_layer's_d_band_centre_from_the_Fermi_level_eV": {"r²SCAN+rVV10": {"Mo": -0.19}}}, "free_atom": {"moment_muB": {"r²SCAN+rVV10": 5.0, "PBEsol": 5.0, "RPBE": 5.0}}, "run_times": ["r²SCAN+rVV10 relaxation of a bulk metal in the DFT code (1 atoms): 9 s on 8 vCPUs (AMD EPYC).", "r²SCAN+rVV10 relaxation of a clean slab (64 atoms): 474 s on 16 vCPUs (AMD EPYC).", "search for sites and paths on the learned potential PET-OMat-S v1.0.0 (65 atoms): 80 s on 8 vCPUs (Intel Xeon).", "r²SCAN+rVV10 single points that steer the search in the DFT code, 4 runs (65 atoms): 262 to 1,129 s each on 16 vCPUs (AMD EPYC, AMD EPYC 9755, Intel Xeon, Intel Xeon 6975P-C).", "search for sites and paths on the learned potential PET-OMat-S v1.0.0, corrected to the DFT points so far, 4 runs (65 atoms): 123 to 245 s each on 8 vCPUs (AMD EPYC, Intel Xeon).", "r²SCAN+rVV10 points that settle a minimum, and its search for lower states, in the DFT code, 2 runs (65 atoms): 798 to 1,536 s each on 16 vCPUs (AMD EPYC, Intel Xeon).", "r²SCAN+rVV10 points that settle a saddle, and its search for lower states, in the DFT code (65 atoms): 2,144 s on 16 vCPUs (Intel Xeon).", "r²SCAN+rVV10 single point of a clean slab, with the search for lower states, in the DFT code (64 atoms): 1,084 s on 16 vCPUs (Intel Xeon 6975P-C).", "r²SCAN+rVV10 states of a free atom in the DFT code (1 atoms): 39 s on 8 vCPUs (AMD EPYC).", "r²SCAN+rVV10 single points for the adatom's vibrations in the DFT code, 2 runs (65 atoms): 1,226 to 1,331 s each on 16 vCPUs (AMD EPYC 9755, Intel Xeon 6975P-C).", "PBEsol relaxation of a bulk metal in the DFT code (1 atoms): 7 s on 8 vCPUs (AMD EPYC).", "PBEsol relaxation of a clean slab, 2 runs (64 atoms): 24 to 215 s each on 16 vCPUs (AMD EPYC).", "PBEsol single point of a clean slab, with the search for lower states, in the DFT code (64 atoms): 201 s on 16 vCPUs (AMD EPYC).", "PBEsol states of a free atom in the DFT code (1 atoms): 10 s on 8 vCPUs (AMD EPYC).", "PBEsol points that settle a saddle, and its search for lower states, in the DFT code (65 atoms): 754 s on 16 vCPUs (Intel Xeon).", "PBEsol points that settle a minimum, and its search for lower states, in the DFT code (65 atoms): 1,602 s on 16 vCPUs (Intel Xeon).", "RPBE relaxation of a bulk metal in the DFT code (1 atoms): 7 s on 8 vCPUs (AMD EPYC).", "RPBE relaxation of a clean slab, 2 runs (64 atoms): 21 to 358 s each on 16 vCPUs (AMD EPYC).", "RPBE single point of a clean slab, with the search for lower states, in the DFT code (64 atoms): 297 s on 16 vCPUs (AMD EPYC).", "RPBE states of a free atom in the DFT code (1 atoms): 13 s on 8 vCPUs (AMD EPYC).", "RPBE points that settle a saddle, and its search for lower states, in the DFT code (65 atoms): 558 s on 16 vCPUs (AMD EPYC).", "RPBE points that settle a minimum, and its search for lower states, in the DFT code (65 atoms): 999 s on 16 vCPUs (Intel Xeon)."]}